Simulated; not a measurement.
{"material": "amorphous SiO₂/largely crystalline HfO₂ with an oxide layer of 75% Zr and 25% La", "family": "dipole layers between amorphous silica and largely crystalline hafnia", "design": {"dopant": "La", "codopant": "Zr", "share": 75}, "added_cations_1e14_per_cm2": {"La": 1.81, "Zr": 5.44}, "method": "Learned potentials made this structure. NEP89 quenched the two films, and PET-MAD relaxed them, and then, with every mass set to 25 u, melted the middle of the stack at 5000 K, held it at 3200 K for 4.5 ps, cooled it to 1400 K in 9 ps and then to 100 K, and relaxed it. r²SCAN at 500 eV (PAW, Γ point, dipole correction) then relaxed it for up to 12 steps, towards 0.12 eV/Å. Atoms tagged 0 stayed where the potentials put them, and those tagged 2 moved as one body. The undoped stacks' and crystalline oxides' values were calculated beforehand in the DFT code, with the same PAW files. A threshold shift is the vacuum step of a blank, which is the same stack with a layer of HfO₂, less this stack's.", "check_against_measurements": "This method missed its check: for six elements, differences between mean shifts were 0.32 V off, where 0.25 was allowed and predicting no change gives 0.44. That supports a large change's direction, and not its size. The other quantities are unchecked. No measured shift was compared for Zr.", "limits": "There is no silicon channel, gate metal or fixed charge, and the layer was put at the interface by hand. The potentials have no explicit long-range electrostatics. PET-MAD's energies favour large dipoles more than r²SCAN's do, so it probably exaggerates differences between layers. The slab's free faces can set its gap. The melt's height is fixed by an assumed volume for each oxide, which the added thickness mostly repeats.", "note": "This is one small glass. Its step scatters from glass to glass by 0.6 to 1.2 V, depending on the layer, so only the mean of many is a prediction. A state's shares are as the DFT code divides it among the atoms, and another division would give other shares.", "zero_of_the_shifts": "The blank only adds HfO₂ to HfO₂, which should shift nothing, yet its vacuum step lies 0.26 ± 0.05 V from that of the stack with no layer, for an unknown cause. So the zero of these shifts is unsure by about that much, and those from the blank were mostly more negative than the measured ones. This layer's mean shift is negative from the blank and positive from the stack with no layer, so the calculation doesn't show which way it moves a threshold.", "threshold_shift_of_all_cells_V": {"mean": -0.254, "standard_error": 0.067, "cells": 128, "mean_from_the_stack_with_no_layer": 0.01}, "r2SCAN": {"vacuum_step_hafnia_less_silica_eV": 0.468, "slab_gap_eV": 2.861, "highest_filled_state_shares": {"O": 0.95, "Si": 0.0, "Hf": 0.04, "Zr": 0.0, "La": 0.01}, "lowest_empty_state_shares": {"O": 0.56, "Si": 0.44, "Hf": 0.0, "Zr": 0.0, "La": 0.0}, "threshold_shift_V": -2.128, "largest_force_left_eV_per_angstrom": 0.102, "dopants": {"La": {"effective_coordination_number": 5.96, "oxygen_bond_angstrom": 2.462, "share_of_its_oxygens_on_Si": 0.21, "share_of_its_oxygens_on_Hf": 0.79}, "Zr": {"effective_coordination_number": 4.71, "oxygen_bond_angstrom": 2.033, "share_of_its_oxygens_on_Si": 0.35, "share_of_its_oxygens_on_Hf": 0.4}}, "Si_O_Si_bridges": 42, "oxygens_on_one_Si": 11, "O_O_bonds": 0}, "structure_from_the_learned_potentials": {"cell_angstrom": [10.5, 10.5, 29.0], "elements": "O O O O O O Si O O O O Si O Si O O O O O O Si Si O O O Si O O Si Si O O Si O O O Si Si O O O Si O Si O Si O O O O O Si Si Si O O Si Si O Si O Si O Si O O O Si O O O Si O Hf Hf O O Hf O Hf Hf O O Hf O O Hf O O O O O Hf Hf Hf O O O O O O Hf O Hf O O O Hf O Hf O Hf Hf Hf O O Hf O O O O O O Hf O O O O O O O O Hf O O O Hf Hf O O Hf Hf O O O Zr Zr O O O La O O O Zr O O O O O O La Zr O O Zr Zr", "tags": "01110010100100101010101110010100001011001011010001100111001001001101110112221122112222222111111122212222122211122111112121111222112112212122211111111111111111111111111", "positions_angstrom": [[5.513, 0.102, 5.387], [9.468, 0.543, 9.466], [10.23, 6.491, 12.196], [6.276, 7.132, 10.176], [1.048, 9.253, 6.15], [4.401, 6.578, 8.275], [4.24, 4.009, 9.331], [0.268, 1.223, 5.346], [5.794, 1.074, 12.376], [9.171, 1.807, 7.332], [7.974, 6.078, 5.218], [6.157, 2.195, 13.539], [6.774, 4.021, 6.196], [9.333, 6.546, 7.959], [8.064, 10.461, 11.7], [2.059, 8.61, 8.464], [5.96, 8.925, 12.147], [5.366, 3.629, 8.278], [9.508, 6.556, 9.563], [2.837, 3.448, 8.837], [5.11, 7.708, 9.223], [8.251, 4.642, 5.996], [4.529, 4.51, 10.777], [7.852, 7.177, 12.387], [7.748, 2.224, 13.826], [6.03, 10.327, 8.401], [4.247, 4.987, 6.233], [6.178, 0.087, 9.97], [10.263, 1.562, 8.484], [2.356, 8.547, 10.044], [8.074, 7.434, 7.405], [4.642, 2.486, 5.979], [9.298, 1.867, 5.712], [9.106, 3.44, 5.274], [7.881, 5.165, 14.642], [2.879, 0.58, 5.886], [6.474, 10.388, 11.565], [10.304, 7.276, 10.794], [4.71, 0.629, 7.86], [7.489, 8.835, 5.291], [1.964, 0.308, 13.363], [4.408, 0.924, 6.27], [3.464, 4.714, 13.384], [1.624, 0.617, 11.837], [7.22, 0.104, 7.347], [4.785, 4.8, 12.468], [5.75, 8.758, 8.164], [9.016, 5.047, 7.386], [2.831, 7.26, 6.33], [2.185, 1.971, 11.076], [9.832, 8.815, 10.802], [1.318, 0.357, 6.266], [1.547, 7.996, 7.057], [1.666, 3.195, 10.131], [2.104, 7.219, 13.451], [1.601, 4.522, 10.991], [7.268, 7.373, 5.971], [4.265, 6.544, 6.653], [0.431, 4.946, 18.055], [5.257, 3.793, 6.665], [1.049, 0.831, 7.803], [6.417, 7.361, 11.791], [5.643, 7.14, 6.011], [7.098, 10.354, 5.736], [2.076, 9.903, 10.838], [3.945, 8.247, 10.195], [0.276, 7.023, 7.339], [9.465, 10.375, 10.938], [5.348, 6.337, 12.506], [0.322, 2.84, 9.305], [8.124, 0.929, 5.074], [0.575, 6.119, 16.858], [0.472, 10.058, 18.284], [0.401, 1.889, 23.495], [0.402, 7.144, 23.494], [5.654, 3.042, 23.917], [5.604, 4.239, 16.589], [5.79, 3.433, 18.57], [9.155, 8.293, 23.918], [9.152, 9.729, 22.39], [0.389, 0.849, 19.809], [2.632, 3.206, 16.383], [2.146, 8.291, 23.92], [7.401, 7.145, 23.499], [7.401, 0.64, 21.909], [3.901, 0.639, 21.907], [2.152, 4.478, 22.397], [5.652, 8.293, 23.926], [9.152, 5.851, 23.867], [5.634, 4.761, 20.12], [4.052, 2.359, 18.286], [2.09, 7.326, 20.019], [3.639, 4.851, 16.077], [2.19, 8.884, 18.446], [7.472, 0.83, 19.814], [9.146, 7.247, 19.616], [7.405, 3.366, 22.102], [3.901, 5.891, 21.912], [0.404, 5.882, 21.914], [5.22, 1.896, 14.784], [0.403, 3.356, 22.105], [3.901, 7.142, 23.498], [5.648, 0.602, 23.864], [2.15, 9.726, 22.389], [2.218, 2.005, 20.028], [0.401, 8.606, 22.095], [2.154, 5.849, 23.868], [5.653, 4.482, 22.393], [3.873, 7.662, 18.247], [3.971, 0.955, 19.873], [5.726, 2.008, 20.114], [5.651, 9.73, 22.394], [9.155, 4.48, 22.396], [7.397, 6.216, 19.75], [7.419, 2.312, 18.283], [9.228, 4.745, 20.203], [2.196, 3.385, 18.516], [5.594, 9.97, 20.25], [2.149, 3.038, 23.925], [5.03, 6.496, 15.604], [3.902, 3.364, 22.108], [0.46, 2.368, 18.325], [2.089, 4.737, 20.186], [3.844, 6.262, 19.76], [1.891, 5.926, 15.965], [9.15, 0.599, 23.862], [3.902, 8.613, 22.109], [0.401, 0.632, 21.91], [0.174, 4.461, 13.878], [7.007, 7.32, 17.852], [7.4, 5.892, 21.914], [7.288, 10.029, 18.291], [5.582, 8.833, 18.49], [9.152, 3.041, 23.922], [5.65, 5.851, 23.866], [2.184, 9.983, 20.245], [7.402, 1.896, 23.491], [0.4, 6.181, 19.831], [7.401, 8.613, 22.108], [2.15, 0.597, 23.861], [3.9, 1.892, 23.493], [9.182, 3.402, 18.499], [9.156, 10.035, 20.275], [9.669, 6.415, 16.123], [0.743, 7.378, 17.912], [9.057, 7.044, 14.065], [1.509, 5.451, 12.831], [3.89, 9.34, 14.263], [9.218, 3.284, 16.46], [1.436, 7.318, 10.555], [9.109, 8.764, 17.744], [5.461, 9.388, 16.43], [3.612, 5.012, 18.117], [7.439, 7.714, 15.111], [1.808, 8.958, 14.37], [9.169, 2.015, 20.01], [10.258, 8.562, 14.373], [0.003, 0.731, 11.807], [5.835, 3.667, 12.844], [3.859, 10.221, 18.269], [7.538, 4.88, 18.19], [3.761, 0.751, 16.032], [5.413, 8.32, 14.857], [2.122, 9.336, 16.303], [5.671, 7.3, 20.0], [9.022, 3.554, 14.622], [6.916, 5.839, 16.333]]}, "structure_after_r2SCAN": {"cell_angstrom": [10.5, 10.5, 29.0], "elements": "O O O O O O Si O O O O Si O Si O O O O O O Si Si O O O Si O O Si Si O O Si O O O Si Si O O O Si O Si O Si O O O O O Si Si Si O O Si Si O Si O Si O Si O O O Si O O O Si O Hf Hf O O Hf O Hf Hf O O Hf O O Hf O O O O O Hf Hf Hf O O O O O O Hf O Hf O O O Hf O Hf O Hf Hf Hf O O Hf O O O O O O Hf O O O O O O O O Hf O O O Hf Hf O O Hf Hf O O O Zr Zr O O O La O O O Zr O O O O O O La Zr O O Zr Zr", "tags": "01110010100100101010101110010100001011001011010001100111001001001101110112221122112222222111111122212222122211122111112121111222112112212122211111111111111111111111111", "positions_angstrom": [[5.513, 0.102, 5.387], [9.49, 0.507, 9.438], [10.381, 6.387, 12.166], [6.32, 7.075, 10.057], [1.048, 9.253, 6.15], [4.401, 6.578, 8.275], [4.231, 4.027, 9.31], [0.268, 1.223, 5.346], [5.836, 0.991, 12.313], [9.171, 1.807, 7.332], [7.974, 6.078, 5.218], [6.277, 2.19, 13.357], [6.774, 4.021, 6.196], [9.333, 6.546, 7.959], [8.146, 10.37, 11.662], [2.059, 8.61, 8.464], [6.076, 8.844, 12.051], [5.366, 3.629, 8.278], [9.506, 6.521, 9.555], [2.837, 3.448, 8.837], [5.117, 7.7, 9.207], [8.251, 4.642, 5.996], [4.555, 4.617, 10.706], [8.091, 7.199, 12.035], [7.864, 2.132, 13.572], [6.03, 10.327, 8.401], [4.247, 4.987, 6.233], [6.243, 0.087, 9.945], [10.263, 1.562, 8.484], [2.372, 8.498, 10.047], [8.074, 7.434, 7.405], [4.642, 2.486, 5.979], [9.298, 1.867, 5.712], [9.106, 3.44, 5.274], [8.03, 5.177, 14.302], [2.879, 0.58, 5.886], [6.56, 10.332, 11.52], [10.359, 7.206, 10.775], [4.71, 0.629, 7.86], [7.489, 8.835, 5.291], [2.045, 0.459, 13.338], [4.408, 0.924, 6.27], [3.697, 4.681, 13.323], [1.689, 0.635, 11.802], [7.22, 0.104, 7.347], [4.971, 4.793, 12.348], [5.75, 8.758, 8.164], [9.016, 5.047, 7.386], [2.831, 7.26, 6.33], [2.259, 1.914, 10.949], [9.981, 8.783, 10.761], [1.318, 0.357, 6.266], [1.547, 7.996, 7.057], [1.685, 3.182, 10.109], [2.325, 7.23, 13.142], [1.701, 4.485, 10.992], [7.268, 7.373, 5.971], [4.265, 6.544, 6.653], [0.599, 4.899, 17.649], [5.257, 3.793, 6.665], [1.049, 0.831, 7.803], [6.591, 7.316, 11.64], [5.643, 7.14, 6.011], [7.098, 10.354, 5.736], [2.108, 9.818, 10.916], [3.972, 8.236, 10.189], [0.276, 7.023, 7.339], [9.55, 10.324, 10.906], [5.585, 6.3, 12.432], [0.313, 2.844, 9.306], [8.124, 0.929, 5.074], [0.734, 6.056, 16.452], [0.686, 10.04, 17.879], [0.578, 1.847, 23.095], [0.579, 7.102, 23.093], [5.831, 3.0, 23.517], [5.752, 4.234, 16.259], [5.985, 3.386, 18.212], [9.332, 8.251, 23.518], [9.33, 9.687, 21.989], [0.572, 0.82, 19.422], [2.78, 3.15, 16.028], [2.324, 8.249, 23.519], [7.578, 7.103, 23.098], [7.578, 0.598, 21.509], [4.078, 0.597, 21.506], [2.329, 4.436, 21.996], [5.829, 8.251, 23.526], [9.329, 5.809, 23.467], [5.781, 4.747, 19.714], [4.226, 2.368, 17.924], [2.264, 7.298, 19.641], [3.821, 4.775, 15.7], [2.385, 8.837, 18.094], [7.646, 0.795, 19.426], [9.344, 7.196, 19.215], [7.582, 3.324, 21.702], [4.079, 5.849, 21.511], [0.582, 5.84, 21.514], [5.321, 2.068, 14.609], [0.58, 3.314, 21.704], [4.078, 7.1, 23.098], [5.826, 0.56, 23.463], [2.328, 9.684, 21.988], [2.385, 1.984, 19.643], [0.579, 8.564, 21.695], [2.331, 5.807, 23.468], [5.83, 4.44, 21.992], [4.07, 7.648, 17.885], [4.142, 0.942, 19.491], [5.91, 1.989, 19.744], [5.828, 9.688, 21.994], [9.332, 4.438, 21.995], [7.572, 6.198, 19.376], [7.601, 2.273, 17.908], [9.412, 4.71, 19.813], [2.352, 3.362, 18.142], [5.772, 9.953, 19.845], [2.327, 2.996, 23.524], [5.137, 6.484, 15.307], [4.079, 3.322, 21.707], [0.618, 2.332, 17.944], [2.254, 4.706, 19.802], [4.027, 6.238, 19.378], [1.944, 5.786, 15.412], [9.328, 0.557, 23.462], [4.08, 8.571, 21.709], [0.578, 0.59, 21.51], [0.388, 4.143, 13.624], [7.18, 7.306, 17.476], [7.578, 5.85, 21.514], [7.464, 10.01, 17.882], [5.762, 8.827, 18.104], [9.329, 2.999, 23.522], [5.827, 5.809, 23.466], [2.359, 9.96, 19.862], [7.579, 1.854, 23.091], [0.596, 6.134, 19.445], [7.578, 8.571, 21.707], [2.327, 0.555, 23.46], [4.078, 1.85, 23.092], [9.352, 3.368, 18.155], [9.336, 9.986, 19.838], [9.799, 6.384, 15.772], [0.978, 7.31, 17.482], [9.155, 7.121, 13.846], [1.685, 5.387, 12.857], [4.01, 9.398, 13.86], [9.336, 3.274, 16.125], [1.47, 7.223, 10.434], [9.313, 8.761, 17.433], [5.579, 9.415, 16.054], [3.666, 5.049, 17.705], [7.496, 7.736, 14.756], [1.966, 8.947, 14.078], [9.342, 1.979, 19.652], [10.409, 8.598, 14.111], [0.07, 0.73, 11.745], [6.015, 3.618, 12.547], [4.01, 10.213, 17.89], [7.696, 4.852, 17.823], [3.824, 0.78, 15.676], [5.469, 8.309, 14.527], [2.336, 9.212, 15.969], [5.86, 7.285, 19.624], [9.137, 3.51, 14.302], [7.042, 5.826, 16.001]]}, "run_times": ["melt and quench of 2 cells with the learned potential PET-MAD, 64 runs (167 atoms): 2,457 to 5,868 s each on 4 vCPUs (AMD EPYC, Intel Xeon).", "r²SCAN relaxation, 128 runs (167 atoms): 83 to 925 s each on 16 vCPUs (AMD EPYC, Intel Xeon).", "HSE06 single point, 4 runs (167 atoms): 431 to 597 s each on 16 vCPUs (AMD EPYC)."]}